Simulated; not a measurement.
{"formula": "CsAuI3", "space_group": "I4/mmm", "property": "relaxed structure and ground state", "method": {"name": "B3LYP", "program": "dft", "in_general": "The crystal is relaxed with density functional theory in a plane-wave PAW code, using B3LYP, a hybrid functional that was fitted to molecules, with a fifth of exact exchange, with spin. DFT starts from a learned potential's guess (PET-MAD or PET-OMat) where that lies near the starting structure, and from the starting structure too where the guess goes far. A few collinear magnetic orders are tried wherever a moment survives, and the relaxation keeps the starting symmetry unless such an order lowers it. All this is at 0 K, for perfectly ordered crystals, without zero-point energy, spin–orbit coupling, a Hubbard U or long-range dispersion forces. Here r²SCAN relaxes each crystal first and searches its magnetic orders. B3LYP then relaxes it again on a coarser k-mesh, and its energy is corrected to the usual mesh by the change that r²SCAN shows between the two. In HSE06, where we tested it, that leaves an error of about 2 meV per atom in an insulator, and up to 20 in a metal. Where both functionals give a crystal no moments and a gap of over 0.15 eV, and r²SCAN shows that the coarser mesh displaces its structure, that is corrected in the same way.", "caveats": ["Spin–orbit coupling, which is left out, may narrow this gap. In our tests on 207 iodides, pooled over methods from PBE and r²SCAN to hybrids and G₀W₀, it took 0.2 eV off the gap in the median, and up to 0.5."]}, "values": {"volume_Å3_per_atom": 50.24, "density_g_per_cm3": 4.7, "formation_energy_eV_per_atom": -0.846, "band_gap_eV": 1.97, "least_direct_gap_eV": 2.01, "magnetic_order": "none"}, "structure": {"cell": {"a": 8.805, "c": 12.961}, "sites": [["Cs", "4d", 0, 0.5, 0.25], ["Au", "2a", 0, 0, 0], ["Au", "2b", 0, 0, 0.5], ["I", "4e", 0, 0, 0.2019], ["I", "8h", 0.2837, 0.2837, 0]], "relaxed_in": "B3LYP", "starting_structure": "a measured one from the Crystallography Open Database", "before_relaxation": {"space_group": "I4/mmm", "cell": {"a": 8.284, "c": 12.092}, "sites": [["Cs", "4d", 0, 0.5, 0.25], ["Au", "2a", 0, 0, 0], ["Au", "2b", 0, 0, 0.5], ["I", "4e", 0, 0, 0.2139], ["I", "8h", 0.2742, 0.2742, 0]]}}, "measured": ["Measured at 297 K: a = 8.284 Å and c = 12.092 Å (Matsushita et al., Acta Crystallographica C, 1997; COD 2006239). The relaxed volume is 21.1% larger. In the measured cell, the relaxed fractional coordinates put every atom within 0.15 Å of its measured place."], "notes_on_the_results": {"notes": ["Relaxed CsAuI₃: space group I4/mmm, 10 atoms in the primitive cell, 50.24 Å³ per atom, 4.70 g/cm³", "Neighbours: Cs has 12 I (4 at 4.45 and 8 at 4.51 Å) [distorted CsI₁₂ cuboctahedron]. Au1 has 6 I (2 at 2.62 and 4 at 3.53 Å, the nearest two 180° apart). Au2 has 4 I at 2.69 Å [AuI₄ square]. I1 has 1 Au at 2.62 Å and 4 Cs at 4.45 Å. I2 has 2 Au at 2.69 and 3.53 Å (180° apart) and 4 Cs at 4.51 Å.", "Formation energy: −0.846 eV per atom, from bcc Cs (space group Im-3m), fcc Au (space group Fm-3m) and solid I₂ (space group Cmce).", "Magnetism: no moments.", "r²SCAN had relaxed the crystal to 42.80 Å³ per atom.", "Band gap (B3LYP): 1.97 eV, indirect, from Γ to a point near k = (0.5, 0, 0). The least direct gap is 2.01 eV, at the zone-boundary point k = (0.5, 0, 0.5). Spin–orbit coupling, which is left out, may narrow this gap. In our tests on 207 iodides, pooled over methods from PBE and r²SCAN to hybrids and G₀W₀, it took 0.2 eV off the gap in the median, and up to 0.5. On this structure r²SCAN's gap is 1.07 eV, and its least direct gap is 1.24 eV. Here k is in the reciprocal axes of the conventional cell."]}, "run_times": {"this_calculation": ["r²SCAN single point, 3 runs (10 atoms): from 10 s (3×3×3 k-mesh, spin-polarised) to 18 s (128 k-points) on 4 vCPUs, summing to 44 s.", "r²SCAN relaxation, 2 runs (10 atoms): 12 s (3×3×3 k-mesh, 6 steps) and 18 s (5×5×5 k-mesh, 2 steps) on 4 vCPUs.", "B3LYP relaxation (10 atoms, 3×3×3 k-mesh, 7 steps): 1.7 min on 16 vCPUs (Intel Xeon).", "r²SCAN single point with band energies, 2 runs (10 atoms, 3×3×3 k-mesh): 28 s (bands at 22 k-points) and 48 s (bands at 38 k-points) on 4 vCPUs (Intel Xeon).", "B3LYP single point with band energies (10 atoms, 3×3×3 k-mesh, bands at 3 k-points): 23 s on 16 vCPUs (AMD EPYC).", "Together these used 44 vCPU-minutes."]}}